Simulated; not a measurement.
{"formula": "BaAg2SnS4", "space_group": "I222", "property": "formation and cohesive energy", "units": {"formation energy": "eV per atom", "cohesive energy": "eV per atom"}, "notes": ["The measured volume is a single paper's, mostly at room temperature, and other papers' can differ from it by 1 or 2%.", "These energies are for 0 K, without zero-point motion, and without spin–orbit coupling unless their method names it.", "The starting structure is a measured one from the Crystallography Open Database, with 8 atoms in the primitive cell.", "A method without structure_from relaxed the crystal itself. Its time sums all of its runs on this crystal, with any search of magnetic orders. A method with structure_from starts from that ground state, whose runs its time leaves out, and so does one with relaxed_again_from, which then relaxes the crystal by its own method. Runs on elements and free atoms, which many crystals share, are mostly left out too. Machines differ, so like runs' times can differ severalfold. K-points are counted before symmetry."], "calculated": {"the local density approximation": [{"method": "LDA", "program": "our DFT code", "notes": ["Its PAW files were made for PBE, and in tests two programs' LDA formation energies typically differed by 0.01 eV per atom, and by 0.02 in oxides."], "values": {"formation energy": -0.794}, "volume_above_measured_percent": -6.0, "vCPU_hours": 0.096, "longest_run": "Our DFT code, LDA single point with band energies (8 atoms, 5×5×5 k-mesh, bands at 153 k-points): 23 s on 4 vCPUs (AMD EPYC)"}], "GGAs": [{"method": "BLYP", "program": "our DFT code", "values": {"formation energy": -0.82}, "volume_above_measured_percent": 15.3, "vCPU_hours": 0.16, "longest_run": "Our DFT code, BLYP relaxation (8 atoms, 96 k-points, 8 steps): 23 s on 4 vCPUs (Intel Xeon)"}, {"method": "PBE", "program": "VASP 6.6.1", "values": {"formation energy": -0.779}, "volume_above_measured_percent": 5.3}, {"method": "PBE", "program": "our DFT code", "values": {"formation energy": -0.783}, "volume_above_measured_percent": 5.4, "vCPU_hours": 0.12, "longest_run": "Our DFT code, PBE relaxation (8 atoms, 96 k-points, 6 steps): 17 s on 4 vCPUs (Intel Xeon)"}, {"method": "PBEsol", "program": "our DFT code", "values": {"formation energy": -0.785}, "volume_above_measured_percent": -2.2, "vCPU_hours": 0.14, "longest_run": "Our DFT code, PBEsol single point with band energies (8 atoms, 5×5×5 k-mesh, bands at 153 k-points): 19 s on 4 vCPUs (AMD EPYC)"}, {"method": "PBEsol", "program": "VASP 6.6.1", "values": {"formation energy": -0.782}, "volume_above_measured_percent": -2.1}, {"method": "revPBE", "program": "our DFT code", "values": {"formation energy": -0.748}, "volume_above_measured_percent": 10.9, "vCPU_hours": 0.12, "longest_run": "Our DFT code, revPBE relaxation (8 atoms, 96 k-points, 7 steps): 20 s on 4 vCPUs (Intel Xeon)"}, {"method": "RPBE", "program": "our DFT code", "values": {"formation energy": -0.75}, "volume_above_measured_percent": 13.1, "vCPU_hours": 0.17, "longest_run": "Our DFT code, RPBE relaxation (8 atoms, 96 k-points, 7 steps): 21 s on 4 vCPUs (Intel Xeon)"}], "GGAs with dispersion forces": [{"method": "BEEF-vdW", "program": "VASP 6.6.1", "values": {"formation energy": -0.823}, "volume_above_measured_percent": 8.2}, {"method": "optB86b-vdW", "program": "VASP 6.6.1", "values": {"formation energy": -0.822}, "volume_above_measured_percent": 0.1}, {"method": "optB88-vdW", "program": "VASP 6.6.1", "values": {"formation energy": -0.855}, "volume_above_measured_percent": 2.5}, {"method": "PBE+D3", "program": "our DFT code", "values": {"formation energy": -0.801}, "volume_above_measured_percent": -1.1, "vCPU_hours": 0.12, "longest_run": "Our DFT code, PBE+D3 single point with band energies (8 atoms, 5×5×5 k-mesh, bands at 102 k-points): 15 s on 4 vCPUs (AMD EPYC)"}, {"method": "rev-vdW-DF2", "program": "VASP 6.6.1", "values": {"formation energy": -0.824}, "volume_above_measured_percent": 0.8}, {"method": "revPBE+D3", "program": "our DFT code", "values": {"formation energy": -0.795}, "volume_above_measured_percent": -2.8, "vCPU_hours": 0.13, "longest_run": "Our DFT code, revPBE+D3 single point with band energies (8 atoms, 5×5×5 k-mesh, bands at 153 k-points): 21 s on 4 vCPUs (Intel Xeon)"}, {"method": "rVV10", "program": "VASP 6.6.1", "values": {"formation energy": -0.822}, "volume_above_measured_percent": 4.0}, {"method": "vdW-DF-cx", "program": "VASP 6.6.1", "values": {"formation energy": -0.807}, "volume_above_measured_percent": -1.6}, {"method": "vdW-DF2", "program": "VASP 6.6.1", "values": {"formation energy": -0.89}, "volume_above_measured_percent": 13.6}, {"method": "vdW-DF3-opt2", "program": "VASP 6.6.1", "values": {"formation energy": -0.823}, "volume_above_measured_percent": -0.2}], "meta-GGAs": [{"method": "LAK", "program": "VASP 6.6.1", "values": {"formation energy": -0.973}, "volume_above_measured_percent": 7.9}, {"method": "MS2", "program": "VASP 6.6.1", "values": {"formation energy": -0.808}, "volume_above_measured_percent": 2.3}, {"method": "r²SCAN", "program": "our DFT code", "values": {"formation energy": -0.931, "cohesive energy": 3.79}, "volume_above_measured_percent": 2.5, "vCPU_hours": 0.14, "longest_run": "Our DFT code, r²SCAN single point with band energies (8 atoms, 5×5×5 k-mesh, bands at 102 k-points): 31 s on 4 vCPUs (Intel Xeon)"}, {"method": "r²SCAN", "program": "VASP 6.6.1", "values": {"formation energy": -0.932, "cohesive energy": 3.77}, "volume_above_measured_percent": 2.6}, {"method": "r²SCAN", "program": "ABINIT 10.8.3", "values": {"formation energy": -0.925}, "volume_above_measured_percent": 3.2}, {"method": "r²SCAN+D3", "program": "our DFT code", "values": {"formation energy": -0.934}, "volume_above_measured_percent": -0.3, "vCPU_hours": 0.14, "longest_run": "Our DFT code, r²SCAN+D3 single point with band energies (8 atoms, 5×5×5 k-mesh, bands at 102 k-points): 19 s on 4 vCPUs (AMD EPYC)"}, {"method": "r²SCAN+D4", "program": "our DFT code", "values": {"formation energy": -0.936}, "volume_above_measured_percent": 1.2, "vCPU_hours": 0.15, "longest_run": "Our DFT code, r²SCAN+D4 single point with band energies (8 atoms, 5×5×5 k-mesh, bands at 102 k-points): 20 s on 4 vCPUs (AMD EPYC)"}, {"method": "r²SCAN+rVV10", "program": "our DFT code", "values": {"formation energy": -0.932, "cohesive energy": 3.97}, "volume_above_measured_percent": -0.2, "vCPU_hours": 0.23, "longest_run": "Our DFT code, r²SCAN+rVV10 relaxation (8 atoms, 96 k-points, 7 steps): 21 s on 16 vCPUs (AMD EPYC)"}, {"method": "SCAN", "program": "VASP 6.6.1", "values": {"formation energy": -0.908}, "volume_above_measured_percent": 2.1}, {"method": "r²SCAN+rVV10, corrected for spin–orbit coupling", "program": "our DFT code", "structure_from": "r²SCAN+rVV10", "spin_orbit_shift_from": {"formation energy": "r²SCAN+rVV10+SOC in our DFT code"}, "values": {"formation energy": -0.93}, "vCPU_hours": 0.031, "longest_run": "Our DFT code, r²SCAN+rVV10+SOC single point with band energies (8 atoms, 4×4×4 k-mesh, bands at 10 k-points): 7 s on 16 vCPUs (AMD EPYC)"}, {"method": "r²SCAN, corrected for spin–orbit coupling", "program": "our DFT code", "structure_from": "r²SCAN", "spin_orbit_shift_from": {"formation energy": "r²SCAN+SOC in our DFT code"}, "values": {"formation energy": -0.928}, "vCPU_hours": 0.031, "longest_run": "Our DFT code, r²SCAN+SOC single point with band energies (8 atoms, 4×4×4 k-mesh, bands at 10 k-points): 7 s on 16 vCPUs (AMD EPYC)"}], "hybrid functionals": [{"method": "B3LYP", "program": "our DFT code", "values": {"formation energy": -0.929}, "volume_above_measured_percent": 11.2, "vCPU_hours": 1.0, "longest_run": "Our DFT code, B3LYP single point (8 atoms, 45 k-points): 52 s on 16 vCPUs (Intel Xeon)"}, {"method": "HSE06", "program": "our DFT code", "values": {"formation energy": -0.896}, "volume_above_measured_percent": 3.5, "vCPU_hours": 0.87, "longest_run": "Our DFT code, HSE06 single point (8 atoms, 45 k-points, spin-polarised): 53 s on 16 vCPUs (AMD EPYC)"}, {"method": "HSE06", "program": "VASP 6.6.1", "values": {"formation energy": -0.887}, "volume_above_measured_percent": 3.9}, {"method": "HSE06+D3", "program": "our DFT code", "values": {"formation energy": -0.929}, "volume_above_measured_percent": -3.9, "vCPU_hours": 0.87, "longest_run": "Our DFT code, HSE06+D3 single point (8 atoms, 45 k-points, spin-polarised): 42 s on 16 vCPUs (AMD EPYC)"}, {"method": "HSEsol", "program": "our DFT code", "values": {"formation energy": -0.9}, "volume_above_measured_percent": -1.5, "vCPU_hours": 5.5, "longest_run": "Our DFT code, HSEsol single point (8 atoms, 96 k-points): 7.4 min on 16 vCPUs (AMD EPYC)"}, {"method": "PBE0", "program": "our DFT code", "values": {"formation energy": -0.911}, "volume_above_measured_percent": 3.3, "vCPU_hours": 0.93, "longest_run": "Our DFT code, PBE0 single point (8 atoms, 45 k-points, spin-polarised): 63 s on 16 vCPUs (AMD EPYC)"}, {"method": "r²SCAN0", "program": "our DFT code", "values": {"formation energy": -1.007}, "volume_above_measured_percent": 1.9, "vCPU_hours": 1.1, "longest_run": "Our DFT code, r²SCAN0 single point (8 atoms, 45 k-points, spin-polarised): 57 s on 16 vCPUs (AMD EPYC)"}, {"method": "r²SCANh", "program": "our DFT code", "values": {"formation energy": -0.962}, "volume_above_measured_percent": 2.3, "vCPU_hours": 1.2, "longest_run": "Our DFT code, r²SCANh single point (8 atoms, 45 k-points, spin-polarised): 1.9 min on 16 vCPUs (AMD EPYC)"}, {"method": "HSE06, corrected for spin–orbit coupling", "program": "our DFT code", "structure_from": "HSE06", "spin_orbit_shift_from": {"formation energy": "r²SCAN+SOC in our DFT code"}, "values": {"formation energy": -0.893}, "vCPU_hours": 0.33, "longest_run": "Our DFT code, HSE06+SOC single point with band energies (8 atoms, 3×3×3 k-mesh, bands at 1 k-point): 68 s on 16 vCPUs (AMD EPYC)"}]}, "without_a_value": [{"methods": ["AM05 in VASP"], "why": "It ran, and gave no value of this that we count. Its report says: Elemental S couldn't be calculated in AM05, so there is no formation energy."}, {"methods": ["revTPSS in VASP"], "why": "Our set-up doesn't run it."}, {"methods": ["r²SCAN-L in VASP"], "why": "Our set-up doesn't run it."}, {"methods": ["OFR2 in VASP"], "why": "Our set-up doesn't run it."}]}